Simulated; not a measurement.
{"formula": "Lu5Sn3", "space_group": "P6_3/mcm", "property": "relaxed structure and formation energy", "method": {"name": "r²SCAN", "program": "dft", "known_error": "On alloys and other crystals with few anions or none in our tests, it missed measured formation enthalpies by 0.05 eV per atom and volumes by 1.5% on average. Its competing phases and elements may have used any of our builds. Put on one zero, their energies agreed within 0.13 meV per atom in nine of ten, but about one magnetic run in fifty ended in another state."}, "notes": ["A learned potential took the relaxation's first steps, and DFT finished it. No distortion of lower symmetry was looked for, except any that an order of spins or orbitals brings, so the crystal may be unstable against one.", "The values with spin–orbit coupling rest on a further run, with no atom moved. All the others leave it out.", "The hull is built from a list of measured and predicted phases of these elements, in the same method. Most of those were relaxed by a learned potential and then loosely by DFT, which in a few left the potential's cell as it was.", "The states at the Fermi level are averaged over about 0.1 eV.", "A label such as Lu1 counts that element's sites, in the structure's order.", "The formation energy is relative to hcp Lu (ferromagnetic in r²SCAN, unlike the real metal; the moments lower that metal by about 25 meV per Lu atom) and grey Sn.", "r²SCAN puts grey tin, the reference for Sn, about 0.1 eV per atom too far below white tin, the metal (against the real difference in Mehl et al., arXiv:2010.07168). So a metal's formation energy can be about 0.1 eV too high for each Sn atom, as our fit to measured intermetallics also finds, with a wide scatter. That changes its energy above the hull only where elemental Sn is a competing phase."], "values": {"formation_energy_eV_per_atom": -0.742, "energy_above_hull_meV_per_atom": 0, "cohesive_energy_eV_per_atom": 4.67, "band_gap_eV": 0.0, "states_at_fermi_level_per_eV_per_atom": 0.5, "unenhanced_sommerfeld_coefficient_mJ_per_K2_per_mol_of_atoms": 1.19, "density_g_per_cm3": 9.77, "volume_Å3_per_atom": 26.14, "magnetic_order": "none", "formation_energy_with_spin_orbit_eV_per_atom": -0.743, "band_gap_with_spin_orbit_eV": 0.0, "states_at_fermi_level_with_spin_orbit_per_eV_per_atom": 0.5, "dimensions_of_bonding": 3, "is_polar": false, "nearest_neighbours_Å": {"Lu–Sn": 3.0}, "neighbours": {"Lu1": "6 Sn at 3.11 Å and 8 Lu (2 at 3.18 and 6 at 3.75 Å)", "Lu2": "5 Sn (2 at 3.00, 1 at 3.21 and 2 at 3.46 Å) and 10 Lu (2 at 3.58, 4 at 3.75 and 4 at 3.79 Å)", "Sn": "9 Lu at 3.00 to 3.46 Å and 2 Sn at 3.67 Å"}, "lowest_mixture_of_other_formulas": [{"formula": "Lu4Sn3", "space_group": "I-43d", "share_of_atoms": 0.875, "formation_energy_eV_per_atom": -0.732, "structure_is_by_analogy": true}, {"formula": "Lu", "share_of_atoms": 0.125}], "energy_above_that_mixture_meV_per_atom": -101}, "structure": {"cell": {"a": 8.717, "c": 6.356}, "sites": [["Lu", "4d", "1/3", "2/3", 0], ["Lu", "6g", 0.2374, 0, 0.25], ["Sn", "6g", 0.6054, 0, 0.25]], "relaxed_in": "r²SCAN", "before_relaxation": {"source": "a calculated one from the Materials Project", "space_group": "P6_3/mcm", "cell": {"a": 8.708, "c": 6.368}, "sites": [["Lu", "4d", "1/3", "2/3", 0], ["Lu", "6g", 0.2373, 0, 0.25], ["Sn", "6g", 0.6054, 0, 0.25]]}}, "notes_on_the_results": {"notes": ["Learned potentials relaxed some other structures of this formula and put them higher, and DFT didn't calculate them. The nearest is in space group I4/mcm, and is estimated to lie about 75 meV per atom higher.", "The relaxed crystal is itself among the listed phases, one from the Materials Project, and the Materials Project or the COD lists a sample in its space group.", "No lower state came from starting with parallel or opposed spins."]}, "run_times": {"relaxation_and_ground_state": ["r²SCAN single point, 7 runs (16 atoms): from 13 s (96 k-points, light settings) to 43 s (96 k-points, spin-polarised, light settings) on 4 vCPUs (AMD EPYC), summing to 3.5 min.", "r²SCAN single point, 5 runs (spin-polarised, light settings): from 19 s to 57 s (both of those: 16 atoms, 96 k-points) on 16 vCPUs, summing to 3.0 min.", "r²SCAN relaxation (16 atoms, 150 k-points, 5 steps): 20 s on 16 vCPUs (AMD EPYC).", "r²SCAN single point with band energies (16 atoms, 150 k-points, bands at 78 k-points): 30 s on 16 vCPUs (Intel Xeon).", "r²SCAN single point with density of states (16 atoms, 80 k-points, 640-point k-mesh for the density of states): 14 s on 16 vCPUs (AMD EPYC).", "r²SCAN+SOC single point with density of states (16 atoms, 80 k-points, 640-point k-mesh for the density of states): 47 s on 16 vCPUs (AMD EPYC).", "Together these used 91 vCPU-minutes."]}}